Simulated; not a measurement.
{"formula": "(NH4)2NaAlF6", "space_group": "Fm-3m", "property": "infrared spectrum", "method": {"name": "r²SCAN, from the harmonic vibrations at Γ and the Born charges", "program": "dft", "known_error": "In our tests of r²SCAN on 200 measured infrared and Raman lines of 41 crystals, half of the frequencies were within 1.6% and nine in ten within 7%, soft ones worst, but no intensity was compared with a measurement."}, "notes": ["Only a few kinds of bond are examined in naming a mode's motion, so it may also stretch others.", "The lines are at their harmonic, transverse frequencies, and a negative one is imaginary. Stability away from Γ wasn't calculated. Intensities are areas, averaged over directions and for a mole of the formula as it's written. A relative one has the largest as 100, and is null where symmetry forbids the line. Only the main shares of the kinetic energy are given.", "Harmonic stretches of bonds to H lie several per cent above the real ones.", "The remaining notes are on the crystal's structure and ground state.", "The gap in r²SCAN is typically 20 to 30% too narrow, by our tests."], "caution": "Some of these results are doubtful; see the notes after them.", "values": {"infrared_active_lines": 6, "strongest_line_cm-1": null, "as_calculated_for_the_unstable_structure": {"strongest_line_cm-1": 3490, "its_intensity_km_per_mol": 3793, "total_intensity_km_per_mol": 7757, "highest_polar_longitudinal_frequency_cm-1": 3522, "lines": [{"frequency_cm-1": -318, "symmetry": "T1g", "relative_intensity": null, "raman_active": false, "kinetic_energy": "H 96%", "motion": "turns NH₄ groups"}, {"frequency_cm-1": -291, "symmetry": "T2u", "relative_intensity": null, "raman_active": false, "kinetic_energy": "H 93%", "motion": "turns NH₄ groups"}, {"frequency_cm-1": 116, "symmetry": "T1g", "relative_intensity": null, "raman_active": false, "kinetic_energy": "F 96%"}, {"frequency_cm-1": 171, "symmetry": "T1u", "relative_intensity": 15, "raman_active": false, "kinetic_energy": "Na 81%, F 16%"}, {"frequency_cm-1": 203, "symmetry": "T2g", "relative_intensity": null, "raman_active": true, "kinetic_energy": "N 77%, H 23%", "motion": "shifts NH₄ groups"}, {"frequency_cm-1": 204, "symmetry": "T1u", "relative_intensity": 15, "raman_active": false, "kinetic_energy": "N 62%, H 19%", "motion": "shifts NH₄ groups"}, {"frequency_cm-1": 236, "symmetry": "T2u", "relative_intensity": null, "raman_active": false, "kinetic_energy": "F 93%"}, {"frequency_cm-1": 316, "symmetry": "T2g", "relative_intensity": null, "raman_active": true, "kinetic_energy": "F 100%"}, {"frequency_cm-1": 377, "symmetry": "T1u", "relative_intensity": 7, "raman_active": false, "kinetic_energy": "F 77%, Al 22%"}, {"frequency_cm-1": 381, "symmetry": "Eg", "relative_intensity": null, "raman_active": true, "kinetic_energy": "F 100%", "motion": "stretches Al–F"}, {"frequency_cm-1": 537, "symmetry": "A1g", "relative_intensity": null, "raman_active": true, "kinetic_energy": "F 100%", "motion": "stretches Al–F"}, {"frequency_cm-1": 577, "symmetry": "T1u", "relative_intensity": 30, "raman_active": false, "kinetic_energy": "Al 60%, F 40%", "motion": "stretches Al–F"}, {"frequency_cm-1": 1416, "symmetry": "T2g", "relative_intensity": null, "raman_active": true, "kinetic_energy": "H 85%", "motion": "bends NH₄ groups"}, {"frequency_cm-1": 1445, "symmetry": "T1u", "relative_intensity": 39, "raman_active": false, "kinetic_energy": "H 84%, N 15%", "motion": "bends NH₄ groups"}, {"frequency_cm-1": 1657, "symmetry": "Eu", "relative_intensity": null, "raman_active": false, "kinetic_energy": "H 100%", "motion": "bends NH₄ groups"}, {"frequency_cm-1": 1728, "symmetry": "Eg", "relative_intensity": null, "raman_active": true, "kinetic_energy": "H 100%", "motion": "bends NH₄ groups"}, {"frequency_cm-1": 3409, "symmetry": "A2u", "relative_intensity": null, "raman_active": false, "kinetic_energy": "H 100%", "motion": "stretches N–H symmetrically"}, {"frequency_cm-1": 3418, "symmetry": "A1g", "relative_intensity": null, "raman_active": true, "kinetic_energy": "H 100%", "motion": "stretches N–H symmetrically"}, {"frequency_cm-1": 3479, "symmetry": "T2g", "relative_intensity": null, "raman_active": true, "kinetic_energy": "H 92%", "motion": "stretches N–H antisymmetrically"}, {"frequency_cm-1": 3490, "symmetry": "T1u", "relative_intensity": 100, "raman_active": false, "kinetic_energy": "H 92%", "motion": "stretches N–H antisymmetrically"}]}}, "structure": {"cell": {"a": 8.364}, "sites": [["Na", "4a", 0, 0, 0], ["Al", "4b", 0.5, 0.5, 0.5], ["N", "8c", 0.25, 0.25, 0.25], ["H", "32f", 0.3204, 0.3204, 0.3204], ["F", "24e", 0.2832, 0, 0]], "relaxed_in": "r²SCAN", "starting_structure": "a measured one from the Crystallography Open Database"}, "ground_state": {"method": "r²SCAN", "program": "dft", "energy_above_hull_meV_per_atom": 0, "magnetic_order": "none"}, "notes_on_the_results": {"notes": ["By symmetry, the optical modes are 2A1g + 2Eg + 4T2g, seen in Raman spectra alone; 6T1u, seen in infrared spectra alone; and A2u + Eu + 2T1g + 2T2u, seen in neither.", "No line or strength counts as a value, since the structure is unstable.", "The Born charges, as means over directions and each element's atoms, are 1.11 for Na, 2.72 for Al, −0.55 for N, 0.46 for H and −1.07 for F. A flat surface's strongest phonon polariton, at which the permittivity is −1, lies at 3511 cm⁻¹.", "An imaginary frequency means that in r²SCAN the crystal would distort along that vibration. Moving the atoms along the vibration at 318i cm⁻¹ would lower the space group to I4/m, R-3 or C2/m, or further, depending on how its components are combined."]}, "run_times": {"this_property": ["r²SCAN DFPT Γ-point phonons, permittivity and Born charges with their ground state (18 atoms, 4×4×4 k-mesh, further k-points of its own for the field's response): 15 s on 16 vCPUs (AMD EPYC)."]}}